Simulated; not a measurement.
{"formula": "Ca3AuGa3Sn2", "space_group": "P-62m", "property": "orbital make-up of the electronic states", "method": {"name": "r²SCAN, with Löwdin's projections of the states", "program": "our DFT code", "known_error": "In our tests on 61 crystals, our DFT code and VASP agreed within 0.05 eV on a centre and 1 point on a share nine times in ten, but another choice of orbitals often changes a share by 10 to 60% of itself, and typically moves a centre by 0.1 eV, or by 0.3 for an early metal's d and 0.7 for a metal's p."}, "notes": ["Our DFT code projects the states on free atoms' orbitals, made orthogonal by Löwdin's method, and our own script averages over energy, so counts and shares are approximate.", "A shell's centre is the mean energy of the middle 80% of its filled states, over all its element's atoms, and its marks are the means around their 10% and 90% points. Its count includes its share of the bonds, so a formally empty shell has one too.", "Energies are from the Fermi level, and states are counted down to −12 eV, or −17 for Ga 4s, Ga 4p, Sn 5s and Sn 5p. A shell may have gaps between its marks, so its centre is a mean and needn't be a level. Weight in a distant band can pull a mark far out, and the centre too.", "Densities of states are of both spins, and are converged to about 5%, except beside narrow peaks and in dips. Those at the Fermi level are averaged over about 0.1 eV, so beside a steep edge they take in its tail.", "The rest of the states lies in shells that aren't named, such as most elements' outer s, or in no orbital, as between the atoms. Most metals' empty p shells aren't projected on, so their neighbours' counts and shares take in part of that weight.", "The empty d shell of Ca is projected on for the shares, and not for the counts.", "The d shell of Ca is wide enough to take in part of the neighbours' states, so its weight at the Fermi level can be too high.", "These states are calculated without spin–orbit coupling, which would split Au 5d and Sn 5p."], "structure": {"cell": {"a": 7.323, "c": 4.501}, "sites": [["Ca", "3f", 0.4084, 0, 0], ["Au", "1a", 0, 0, 0], ["Ga", "3g", 0.77, 0, 0.5], ["Sn", "2d", "1/3", "2/3", 0.5]], "relaxed_in": "r²SCAN", "starting_structure": "a calculated one from the Alexandria database"}, "values": {"filled_shells": {"Au 5d": {"electrons_per_atom": 9.6, "centre_eV": -5.1, "lower_mark_eV": -6.0, "upper_mark_eV": -4.1}, "Ga 4s": {"electrons_per_atom": 1.3, "centre_eV": -6.2, "lower_mark_eV": -9.3, "upper_mark_eV": -1.7}, "Ga 4p": {"electrons_per_atom": 2.4, "centre_eV": -3.14, "lower_mark_eV": -7.7, "upper_mark_eV": -0.7}, "Sn 5s": {"electrons_per_atom": 1.5, "centre_eV": -7.4, "lower_mark_eV": -9.2, "upper_mark_eV": -3.5}, "Sn 5p": {"electrons_per_atom": 3.5, "centre_eV": -2.18, "lower_mark_eV": -5.5, "upper_mark_eV": -0.7}}, "states_at_the_fermi_level_per_eV_per_atom": 0.19, "mean_states_per_eV_per_atom_in_ranges_from_the_fermi_level": {"−1.5 to 0 eV": 0.45, "−0.3 to 0 eV": 0.23, "0 to 0.3 eV": 0.17, "0 to 1.5 eV": 0.34}, "shares_at_the_fermi_level_percent": {"Ga 4p": 28, "Ca 3d": 24, "Sn 5p": 22, "Ga 4s": 13, "Au 5d": 4, "Sn 5s": 3, "the rest": 6}, "states_at_the_fermi_level_per_eV_per_atom_of_its_element": {"Ca 3d": 0.14, "Au 5d": 0.065, "Ga 4s": 0.073, "Ga 4p": 0.16, "Sn 5s": 0.027, "Sn 5p": 0.19}}, "ground_state": {"method": "r²SCAN", "program": "our DFT code", "energy_above_hull_meV_per_atom": 64, "magnetic_order": "none"}, "notes_on_the_results": {"notes": ["Within 1.5 eV of the Fermi level the density of states, per eV and atom and averaged over about 0.1 eV, is highest (0.67) at −0.80 eV. It stays above half of that from −2.83 to −0.48 eV, which reaches beyond those 1.5 eV. Within 1.5 eV of the Fermi level it is lowest (0.17) at +0.20 eV."]}, "run_times": {"this_property": ["Our DFT code, r²SCAN single point with density of states, 2 runs (9 atoms, 288 k-points, 1,815-point k-mesh for the density of states): 23 to 25 s each on 16 vCPUs (AMD EPYC).", "Of these, the runs added for the analysis of the shells (methods run: r²SCAN) used 6.1 vCPU-minutes.", "Of these, the runs added for the analysis of the Fermi level (methods run: r²SCAN) used 6.7 vCPU-minutes.", "A calculation may also rest on runs that weren't added for it."]}}